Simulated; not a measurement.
{"formula": "Cs2CrO4", "space_group": "Pnma", "property": "relaxed structure and ground state", "method": {"name": "BEEF-vdW", "program": "VASP 6.6.1", "in_general": "The crystal is relaxed with density functional theory in VASP, a plane-wave PAW code, using BEEF-vdW, a nonlocal van der Waals functional that was trained on molecules, solids and surfaces, with spin. DFT starts from a learned potential's guess (PET-MAD or PET-OMat) where that lies near the starting structure, and from the starting structure too where the guess goes far. A few collinear magnetic orders are tried wherever a moment survives, and the relaxation keeps the starting symmetry unless such an order lowers it. All this is at 0 K, for perfectly ordered crystals, without zero-point energy, spin–orbit coupling or a Hubbard U. VASP gives the energies, forces and stresses, and our own optimiser moves the atoms and the cell, with the stress corrected for the finite cutoff."}, "values": {"volume_Å3_per_atom": 23.37, "density_g_per_cm3": 3.88, "formation_energy_eV_per_atom": -2.11, "band_gap_eV": 3.08, "least_direct_gap_eV": 3.08, "magnetic_order": "none"}, "structure": {"cell": {"a": 8.686, "b": 6.504, "c": 11.582}, "sites": [["Cs", "4c", 0.0103, 0.25, 0.1951], ["Cs", "4c", 0.3305, 0.25, 0.9129], ["Cr", "4c", 0.2668, 0.25, 0.5806], ["O", "4c", 0.2077, 0.25, 0.4436], ["O", "4c", 0.4573, 0.25, 0.5854], ["O", "8d", 0.1998, 0.0408, 0.6459]], "relaxed_in": "BEEF-vdW", "starting_structure": "a measured one from the Crystallography Open Database", "before_relaxation": {"space_group": "Pnma", "cell": {"a": 8.363, "b": 6.226, "c": 11.135}, "sites": [["Cs", "4c", 0.019, 0.25, 0.2], ["Cs", "4c", 0.322, 0.25, 0.917], ["Cr", "4c", 0.242, 0.25, 0.583], ["O", "4c", 0.178, 0.25, 0.447], ["O", "4c", 0.433, 0.25, 0.583], ["O", "8d", 0.178, 0.039, 0.65]]}}, "measured": ["Measured at an unlisted temperature: a = 8.363 Å, b = 6.226 Å and c = 11.135 Å (Miller, Zeitschrift für Kristallographie, 1938; COD 1010443). Cells that old were often given in kX units, and so may be 0.2% too short. The relaxed volume is 12.9% larger. In the measured cell, the relaxed fractional coordinates put every atom within 0.26 Å of its measured place."], "notes_on_the_results": {"notes": ["Relaxed Cs₂CrO₄: space group Pnma, 28 atoms in the primitive cell, 23.37 Å³ per atom, 3.88 g/cm³", "Neighbours: Cs1 has 9 O at 3.08 to 3.50 Å. Cs2 has 10 O at 3.24 to 3.67 Å [1 more O at 3.95 Å]. Cr has 4 O (3 at 1.66 and 1 at 1.67 Å) [CrO₄ tetrahedron]. O1 has 1 Cr at 1.67 Å and 5 Cs at 3.08 to 3.67 Å. O2 has 1 Cr at 1.66 Å and 4 Cs (1 at 3.24, 1 at 3.28 and 2 at 3.50 Å). O3 has 1 Cr at 1.66 Å and 5 Cs at 3.20 to 3.56 Å. The shortest Cs–Cr distance is 3.79 Å.", "DFT ends in this structure both from the starting structure and from a learned potential's guess.", "Formation energy: −2.110 eV per atom, from bcc Cs (space group Im-3m), antiferromagnetic bcc Cr (space group Im-3m) and O₂ molecules.", "Magnetism: no moments survive from a start with parallel spins.", "Band gap (BEEF-vdW): 3.08 eV, direct, at Γ."]}, "run_times": {"this_calculation": ["The learned potential PET-OMat, first guess at the structure, which DFT may not use (28 atoms): 9 s on 4 vCPUs (AMD EPYC).", "VASP, BEEF-vdW single point, 3 runs (28 atoms): from 2.9 min (12 k-points, spin-polarised, light settings) to 4.9 min (36 k-points) on 32 vCPUs (AMD EPYC), summing to 11 min.", "The learned potential PET-OMat, finite-difference Hessian to precondition DFT's relaxation, 2 runs (28 atoms): 11 to 13 s each on 4 vCPUs (AMD EPYC).", "VASP, BEEF-vdW relaxation, 2 runs (28 atoms): 7.5 min (12 k-points, 4 steps) and 13 min (8 k-points, 7 steps) on 32 vCPUs (AMD EPYC).", "VASP, BEEF-vdW single point with band energies (28 atoms, 18 k-points, bands at 69 k-points): 11 min on 32 vCPUs (Intel Xeon).", "Together these used 23 vCPU-hours."]}}